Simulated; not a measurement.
{"property": "adsorption energy", "adsorbate": "WOCl4", "adsorbate_name": "tetrachlorooxotungsten", "adsorbate_formula": "Cl4OW", "surface": "Ru(0001), with a quarter layer of O in hcp hollows (2×2)", "series": ["Adsorption of compounds of W on Ru(0001), with a quarter layer of O in hcp hollows (2×2), changing the ligands", "Adsorption of WOCl4 on the metals, nitrides and oxides that meet in selective deposition, changing the surface", "Adsorption of WOCl4 on Ru(0001), changing how the surface is ended"], "definition": "The energy of the slab with one adsorbate, less those of the relaxed clean slab and the free adsorbate, so that a negative one means binding. It has no zero-point, thermal or spin–orbit term.", "method": "Plane-wave PAW DFT, with a dipole correction and Gaussian smearing of 0.2 eV, extrapolated to none. r²SCAN+rVV10 relaxed the slabs at a cutoff of 570 eV with a shifted 2×2 mesh, and their energies are single points with a shifted 3×3 mesh. rev-vdW-DF2 and vdW-DF2 each relaxed the lowest structure and its references again, with no search of its own (so a looser form may be lower in it) and with the slab scaled to its own lattice, at 510 eV (570 for vdW-DF2). The free adsorbate is in a box, at Γ with 0.01 eV of smearing. The DFT code's cutoffs are the middle of a smooth edge, and its single points have its search for lower electronic states. The slab's runs have no spin, and that with the adsorbate was tested for a magnetic state.", "slab": "The slab was cut from the bulk crystal, with 4 atomic layers. The lowest 2 are held at the bulk's places. Its cell has 64 Ru and 4 O, and one adsorbate on one side, which is 0.99 per nm².", "search": "The learned potential PET-MAD with D3 and another learned potential proposed poses from 208 starts and 48 further moves. DFT took a few steps in 17 trials, and went on to relax 5. The search was for the whole molecule, and didn't look for its reactions, whose products may lie much lower. Starts were put in contact, so a barrier may lie between the gas and a structure here.", "known_errors": "This sort of face wasn't checked against measurements. On others r²SCAN+rVV10 mostly bound small adsorbates too strongly, with mean errors of 23% for atoms, radicals and CO on bare metals, 31% for other molecules there and 41% on bare conducting compounds. Against the RPA on its own structures, on Cu, Ru, Mo and TiN, r²SCAN+rVV10 bound molecules more strongly by 0.42 eV on average (44%, in 38 cases), and atoms and radicals by 0.45 eV (12%, in 17). rev-vdW-DF2 did so by 21% and 13%. In 70 random cases, two searches that were at least as thorough as this one differed by over 0.05 eV in five (by up to 1.2 eV, or about 50%), and in a sixth only one of them found a minimum with the molecule whole. So a lower structure is missed in a few per cent or more. In 25 cases, 1.3 to 2 times the area moved the energy by 0.02 eV on average (1%), and 0.19 at most. On ten metallic faces two more held layers moved CO's and O's energies by 0.06 eV on average (2%), and by 0.13 at most.", "adsorption_energy_eV": {"r²SCAN+rVV10": -3.07, "rev-vdW-DF2": -2.61, "vdW-DF2": -1.69}, "agreement": "The 3 functionals agree on the sign. They span 1.38 eV, or 45% of r²SCAN+rVV10's value.", "lower_product_from_another_start": {"about": "So in r²SCAN+rVV10 the whole adsorbate is at best metastable. The barrier to this wasn't calculated and may be high, and other products may lie lower.", "binding": "It is split into Cl3OW (bonded to the surface's O and Ru) and Cl (bonded to the surface's Ru). Within the adsorbate 1 W–Cl bond opened.", "energy_from_the_same_zero_eV": {"r²SCAN+rVV10": -3.6, "rev-vdW-DF2": -3.13, "vdW-DF2": -2.14}}, "log10_of_the_desorption_rate_per_s": {"about": "Only an estimate, which takes the binding energy for the barrier. Its prefactor of 1e16 per second is assumed, and could be off by two or three powers of ten. Each 0.1 eV of error in the energy is about another, and r²SCAN+rVV10 mostly binds too strongly, so the true rate is probably higher, and may lie outside the range. A reaction may come first.", "150 °C": {"r²SCAN+rVV10": -21, "range_over_the_functionals": [-21, -4]}, "300 °C": {"r²SCAN+rVV10": -11, "range_over_the_functionals": [-11, 1]}}, "in_r²SCAN+rVV10": {"geometry": {"about": "A bond here is a distance within 0.4 Å of the sum of two covalent radii, or 0.3 Å with H.", "binding": "Its W is bonded to 1 O of the surface; 1 of its Cl is bonded to 2 Ru of the surface; 1 of its Cl is bonded to 1 Ru of the surface; its O is bonded to 1 Ru of the surface.", "bonds_to_the_surface": {"adsorbate W (which had bonds to 4 Cl and 1 O) to surface O (which had bonds to 3 Ru)": {"ang": [2.02], "bond_index_ICOBI": [0.53]}, "adsorbate Cl (which had bonds to 1 W) to surface Ru (which had 1 O among its neighbours)": {"ang": [2.45, 2.48], "bond_index_ICOBI": [0.26, 0.25]}, "adsorbate Cl (which had bonds to 1 W) to surface Ru": {"ang": [2.48], "bond_index_ICOBI": [0.32]}, "adsorbate O (which had bonds to 1 W) to surface Ru": {"ang": [2.2], "bond_index_ICOBI": [0.25]}}, "height_of_its_lowest_Cl_over_the_outermost_O_ang": 0.97, "its_most_changed_bonds_free_and_adsorbed_ang": {"W–Cl": [[2.286, 2.619], [2.286, 2.593], [2.286, 2.304], [2.286, 2.296]], "W–O": [[1.672, 1.746]]}, "largest_move_in_the_slab_but_for_H_ang": {"Ru": 0.1}, "shortest_distance_to_its_periodic_images_ang": 6.53}, "parts_of_the_energy_eV": {"straining_the_slab": 0.33, "straining_the_adsorbate": 2.77, "joining_the_two_in_those_shapes": -6.17}, "rVV10's_term_within_the_whole_eV": -0.87, "bader_charges_e": {"net_on_the_adsorbate's_atoms": -0.52, "at_its_closest_bonds_before_and_after": {"adsorbate W (which had bonds to 4 Cl and 1 O)": [2.61, 2.38], "surface O (which had bonds to 3 Ru)": [-0.93, -1.05], "surface Ru (which had 1 O among its neighbours)": [0.24, 0.35], "adsorbate Cl (which had bonds to 1 W)": [-0.47, -0.45]}}, "dipole_of_the_free_adsorbate_debye": 0.61, "work_function_clean_and_covered_eV": [5.29, 5.87], "d_band_centre_of_the_clean_site_from_the_fermi_level_eV": {"Ru": -1.81}, "vibrations": {"about": "Harmonic and unscaled. The slab is fixed but for atoms bonded to the adsorbate (unless 6.5 or more times as heavy as their partner), so some modes are partly the slab's. The zero-point change is with all of it fixed. The adsorbed list has only modes with over 12% of their kinetic energy on the adsorbate, so it may lack the W–O stretching against the surface, in which mostly the slab's lighter atom moves. Modes against the surface are rough, and those under 100 cm⁻¹ aren't listed.", "free_per_cm": [1059, 404, 388, 385, 325, 263, 263, 227, 160, 157, 157], "adsorbed_per_cm": [831, 379, 349, 310, 288, 270, 245, 207, 203, 199, 189, 184, 180, 176, 171, 164, 154, 134, 113, 108], "change_of_zero_point_energy_on_adsorption_eV": 0.01}, "other_relaxed_structures": [{"binding": "Its W is bonded to 1 O and 1 Ru of the surface; its O is bonded to 3 Ru of the surface; 2 of its Cl are each bonded to 1 Ru of the surface.", "closest_bonds": ["adsorbate W (which had bonds to 4 Cl and 1 O) to surface Ru (which had 1 O among its neighbours), 2.52 Å", "adsorbate W (which had bonds to 4 Cl and 1 O) to surface O (which had bonds to 3 Ru), 2.02 Å"], "energy_from_the_same_zero_eV": -2.4}], "structure": {"about": "In Å, from the slab's nearest atom, with z along the outward normal.", "cell_ang": [[10.788, 0.0, 0.0], [-5.394, 9.343, 0.0], [0.0, 0.0, 28.0]], "adsorbate": ["W -0.95 -1.00 1.48", "O -0.30 -2.53 0.96", "Cl -3.32 -1.93 0.94", "Cl 0.84 -0.09 2.60", "Cl -2.34 1.21 1.24", "Cl -1.89 -1.34 3.55"], "nearest_atoms_of_the_slab": ["O 0.00 0.00 0.00", "Ru -0.03 -3.06 -1.16", "Ru -2.75 -3.05 -1.16", "Ru -4.03 -0.81 -1.15", "Ru -2.68 1.56 -1.18", "Ru -1.41 -0.78 -1.23", "O -2.70 -4.74 -0.05", "O -5.48 0.07 -0.04", "Ru 1.45 -0.81 -1.20", "Ru -5.44 -3.11 -1.25", "Ru -0.01 1.69 -1.19", "Ru 2.68 -3.00 -1.16", "O -2.70 4.70 -0.03", "Ru -1.28 3.87 -1.16", "Ru -1.27 -5.49 -1.16"]}}, "as_the_other_functionals_relaxed_it": {"rev-vdW-DF2": {"lattice_longer_by_percent": 0.5, "bond_from_its_W_to_O_ang": 2.04}, "vdW-DF2": {"lattice_longer_by_percent": 3.6, "bond_from_its_W_to_O_ang": 2.08}}, "orbital_levels_from_the_vacuum_eV": {"about": "An empty level within 1.2 eV of the vacuum is left out.", "r²SCAN+rVV10": {"free_adsorbate": {"highest_filled": -7.93, "lowest_empty": -5.57}}}, "runs_below": "They are those on the slab with its adsorbate, and any that ran out of memory. The references' had like inputs, and are left out with their warnings. The first steps were stopped after six on purpose, which the DFT code can call a failure.", "run_times": ["relaxations with a learned potential, and not DFT (74 atoms): 17 s on one shared H100.", "search for poses with the learned potential PET-MAD-S 1.6.0 and D3 (74 atoms): 807 s on 16 vCPUs (AMD EPYC).", "r²SCAN+rVV10 first steps from several poses in the DFT code, 5 runs (74 atoms): 348 to 1,872 s each on 8 vCPUs (AMD EPYC, Intel Xeon).", "r²SCAN+rVV10 relaxation, 2 runs (74 atoms): 185 to 210 s each on 8 vCPUs (AMD EPYC, Intel Xeon).", "r²SCAN+rVV10 forces at displaced structures, for vibrations, in the DFT code (74 atoms): 5,185 s on 8 vCPUs (AMD EPYC).", "r²SCAN+rVV10 single point (74 atoms): 4,818 s on 16 vCPUs (Intel Xeon).", "r²SCAN+rVV10 single point, 2 runs (74 atoms): 418 to 767 s each on 8 vCPUs (AMD EPYC, Intel Xeon).", "rev-vdW-DF2 relaxation, 2 runs (74 atoms): 111 to 177 s each on 8 vCPUs (AMD EPYC).", "rev-vdW-DF2 single point, 2 runs (74 atoms): 109 to 154 s each on 8 vCPUs (AMD EPYC).", "vdW-DF2 relaxation, 2 runs (74 atoms): 243 to 719 s each on 8 vCPUs (AMD EPYC, Intel Xeon).", "vdW-DF2 single point, 2 runs (74 atoms): 135 to 143 s each on 8 vCPUs (AMD EPYC)."]}